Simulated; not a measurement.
{"formula": "NaFeSe2", "space_group": "C2/c", "property": "electric field gradients and quadrupole couplings", "method": {"name": "r²SCAN", "program": "dft", "known_error": "In our tests on 74 crystals, none a known magnet or with a U, 83 quadrupole couplings lay typically 10% from the measured ones, but small ones can be far off, and in four salts with nearly degenerate d orbitals Fe's Mössbauer splittings were mostly 1.6 to 3 times too large."}, "notes": ["The gradients are for atoms at rest. Vzz is the tensor's principal value of largest size. A coupling is the size of eQVzz/h, for the isotope's tabulated quadrupole moment Q (Stone, IAEA, INDC(NDS)-0833, 2021).", "The gradients are those of the magnetic state, whose order, uneven filling of the orbitals or slight distortion can give a site a gradient or an asymmetry that the structure's symmetry forbids. Where it makes a site's atoms differ, the largest is given. An NQR line leaves out the hyperfine field of that order, which would split it.", "The remaining notes are on the crystal's structure and ground state.", "r²SCAN can choose the wrong magnetic order, or give one to a crystal that really has none."], "caution": "The crystal's structure or ground state is in some doubt; see the notes after the results.", "values": {"sites": {"Na": {"Vzz_1e21_V_per_m2": -0.64, "asymmetry": 0.6, "Vzz_axis": "towards a neighbouring Se", "isotope": "23Na", "quadrupole_coupling_size_MHz": 1.61, "highest_NQR_line_MHz": 0.854}, "Fe": {"Vzz_1e21_V_per_m2": 1.64, "asymmetry": 0.79}, "Se": {"Vzz_1e21_V_per_m2": -10.2, "asymmetry": 0.5}}}, "structure": {"cell": {"a": 7.98, "b": 10.158, "c": 5.809, "beta": 123.11}, "sites": [["Na", "4e", 0, 0.128, 0.25], ["Fe", "4e", 0, 0.506, 0.25], ["Se", "8f", 0.2026, 0.373, 0.1603]], "relaxed_in": "r²SCAN", "starting_structure": "a calculated one from the Alexandria database"}, "ground_state": {"method": "r²SCAN", "program": "dft", "energy_above_hull_meV_per_atom": 0, "magnetic_order": "antiferromagnetic"}, "notes_on_the_results": {"notes": ["The remaining notes are on the crystal's structure and ground state.", "Without a U, the gap in r²SCAN of a compound with moments on an open d shell can be several times too narrow."]}, "run_times": {"this_property": ["r²SCAN single point with electric field gradients (8 atoms, 200 k-points, spin-polarised): 31 s on 16 vCPUs (AMD EPYC)."]}}